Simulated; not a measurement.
{"film": "amorphous InGaZnO₄ (cooled at 270 K/ps)", "defect": "none", "method": "Plane-wave PAW DFT in VASP 6.6.1, with the potentials In_d, Ga_d_GW, Zn, O and H, at 450 eV, in a periodic amorphous cell of about 72 metal atoms, made self-consistent at the one k-point (¼, ¼, ¼). Each run begins with a rough one in PBEsol, which in a charged cell gives a BRMIX warning, as it starts from neutral atoms. Every run is a single point at a structure that r²SCAN relaxed in our DFT code, in a cell that a learned potential had quenched. The O K edge is the absorption of X-rays by one O's 1s electron, in the dipole approximation, as the mean of three polarisations. The cell is made self-consistent, without spin, with a whole 1s electron or half of one taken from that O and from the cell, in the meta-GGA r²SCAN or LAK. With that density held, the empty levels are found at four special k-points. A line's energy is its level, plus the cost in total energy of the whole hole in the same functional, plus one constant for each method, which puts crystalline ZnO's highest peak at 537.6 eV, the median of seven published spectra, which span 1.1 eV. Lines are Gaussians, 1 eV wide at half height, and there are no vibrations or excitations of a second electron. Everything is for 528 to 548 eV. The edge is where the cross-section first reaches 0.25 Mb, the mean energy is weighted by it, and a peak is a maximum that stands out by 3% of the highest. An initial-state shift is the depth of r²SCAN's 1s level with no hole, less the mean in the perfect cell. The O were drawn at random. In, Ga and Zn count as bonded to O within 2.65, 2.35 and 2.5 Å, and to H within 2.45, 2.2 and 2.25, and H to O within 1.3.", "film's_making": "The film is modelled by 8 cubic, periodic and stoichiometric cells of 168 atoms, with no surface and no hydrogen of their own. A learned potential cooled each from a melt, at 270 K/ps from 1,900 to 700 K, at no pressure. r²SCAN relaxed the cells to zero pressure, though a cube keeps a shear stress of about 1 GPa, and aged them: it put a vacancy (neutral, and +2) or a proton at each O, or a hydride beside each metal atom, relaxed, undid that and relaxed again, and kept any form that was over 0.04 eV lower with no O–O or metal–metal bond. A wider search can still find lower ones. A sputtered or ALD film isn't made so, and its structure may differ.", "known_errors": "At three sites in r²SCAN with a whole hole, a 3×3×3 mesh in place of the four k-points changed the cross-section by 1% on average, and moved the edge and peaks by at most 0.1 eV, though a faint peak can come or go. No larger cell was tried, and no second code has repeated a spectrum.", "lab_check": "Six measured peaks of crystalline β-Ga₂O₃, In₂O₃ and Mg(OH)₂ were compared with our nearest ones. On the scale that we had fixed beforehand, from the highest peaks of ZnO and MgO, r²SCAN's with a whole hole were 1.0 eV off on average, or 30% of the peaks' spacing, which misses our bar of 15%. That matched different peaks of MgO, so after seeing the spectra we set the scale here on ZnO alone. On it the miss is 0.5 eV (15%) with a whole hole in either functional, which is no fresh test. Half a hole does as well on the oxides, but gives no separate first peak in the hydroxide. The heights weren't checked, and we found no measured spectrum of a film like these or of a defect.", "summary_of": "O K edges", "density_g/cm³": 5.75, "cells": 8, "the edge of an O drawn at random, in eV": {"values": 64, "mean": {"r²SCAN, whole hole": 532.0, "r²SCAN, half a hole": 531.93, "LAK, whole hole": 531.93}, "standard_deviation": {"r²SCAN, whole hole": 0.45, "r²SCAN, half a hole": 0.53, "LAK, whole hole": 0.46}, "least": {"r²SCAN, whole hole": 530.68, "r²SCAN, half a hole": 530.56, "LAK, whole hole": 530.57}, "most": {"r²SCAN, whole hole": 532.78, "r²SCAN, half a hole": 532.93, "LAK, whole hole": 532.7}, "mean_by_the_atom's_neighbours,_or_for_a_hydroxyl's_H_by_its_O's": {"Ga2Zn (3 values)": {"r²SCAN, whole hole": 532.43, "r²SCAN, half a hole": 532.5, "LAK, whole hole": 532.4}, "Ga3 (4 values)": {"r²SCAN, whole hole": 532.56, "r²SCAN, half a hole": 532.79, "LAK, whole hole": 532.5}, "In2Ga (8 values)": {"r²SCAN, whole hole": 531.78, "r²SCAN, half a hole": 531.68, "LAK, whole hole": 531.73}, "In2GaZn (3 values)": {"r²SCAN, whole hole": 532.2, "r²SCAN, half a hole": 532.08, "LAK, whole hole": 532.18}, "In2Zn2 (3 values)": {"r²SCAN, whole hole": 531.92, "r²SCAN, half a hole": 531.8, "LAK, whole hole": 531.87}, "In3Zn (5 values)": {"r²SCAN, whole hole": 531.8, "r²SCAN, half a hole": 531.67, "LAK, whole hole": 531.74}, "InGa2 (5 values)": {"r²SCAN, whole hole": 532.43, "r²SCAN, half a hole": 532.42, "LAK, whole hole": 532.38}, "InGaZn (6 values)": {"r²SCAN, whole hole": 531.96, "r²SCAN, half a hole": 531.91, "LAK, whole hole": 531.9}, "InGaZn2 (7 values)": {"r²SCAN, whole hole": 532.28, "r²SCAN, half a hole": 532.22, "LAK, whole hole": 532.2}, "InZn2 (3 values)": {"r²SCAN, whole hole": 531.38, "r²SCAN, half a hole": 531.27, "LAK, whole hole": 531.29}, "InZn3 (5 values)": {"r²SCAN, whole hole": 531.85, "r²SCAN, half a hole": 531.67, "LAK, whole hole": 531.74}}}, "the mean energy of an O drawn at random, in eV": {"values": 64, "mean": {"r²SCAN, whole hole": 538.49, "r²SCAN, half a hole": 538.76, "LAK, whole hole": 538.45}, "standard_deviation": {"r²SCAN, whole hole": 0.24, "r²SCAN, half a hole": 0.31, "LAK, whole hole": 0.25}, "least": {"r²SCAN, whole hole": 537.9, "r²SCAN, half a hole": 537.98, "LAK, whole hole": 537.9}, "most": {"r²SCAN, whole hole": 538.96, "r²SCAN, half a hole": 539.34, "LAK, whole hole": 538.95}, "mean_by_the_atom's_neighbours,_or_for_a_hydroxyl's_H_by_its_O's": {"Ga2Zn (3 values)": {"r²SCAN, whole hole": 538.62, "r²SCAN, half a hole": 539.02, "LAK, whole hole": 538.6}, "Ga3 (4 values)": {"r²SCAN, whole hole": 538.73, "r²SCAN, half a hole": 539.16, "LAK, whole hole": 538.7}, "In2Ga (8 values)": {"r²SCAN, whole hole": 538.43, "r²SCAN, half a hole": 538.69, "LAK, whole hole": 538.4}, "In2GaZn (3 values)": {"r²SCAN, whole hole": 538.34, "r²SCAN, half a hole": 538.62, "LAK, whole hole": 538.32}, "In2Zn2 (3 values)": {"r²SCAN, whole hole": 538.34, "r²SCAN, half a hole": 538.53, "LAK, whole hole": 538.3}, "In3Zn (5 values)": {"r²SCAN, whole hole": 538.2, "r²SCAN, half a hole": 538.36, "LAK, whole hole": 538.17}, "InGa2 (5 values)": {"r²SCAN, whole hole": 538.56, "r²SCAN, half a hole": 538.94, "LAK, whole hole": 538.53}, "InGaZn (6 values)": {"r²SCAN, whole hole": 538.52, "r²SCAN, half a hole": 538.82, "LAK, whole hole": 538.47}, "InGaZn2 (7 values)": {"r²SCAN, whole hole": 538.57, "r²SCAN, half a hole": 538.87, "LAK, whole hole": 538.53}, "InZn2 (3 values)": {"r²SCAN, whole hole": 538.52, "r²SCAN, half a hole": 538.74, "LAK, whole hole": 538.45}, "InZn3 (5 values)": {"r²SCAN, whole hole": 538.53, "r²SCAN, half a hole": 538.77, "LAK, whole hole": 538.47}}}, "film's_spectrum,_as_the_mean_of_64_O": {"cross-section_in_Mb_at_every_0.5_eV_from_528_eV": {"r²SCAN, whole hole": "0.00 0.00 0.00 0.00 0.01 0.02 0.06 0.14 0.28 0.47 0.69 0.86 0.93 0.94 0.90 0.84 0.80 0.77 0.75 0.74 0.72 0.70 0.67 0.63 0.59 0.54 0.49 0.46 0.43 0.40 0.37 0.36 0.36 0.35 0.34 0.34 0.33 0.33 0.33 0.34 0.35", "r²SCAN, half a hole": "0.00 0.00 0.00 0.00 0.01 0.04 0.09 0.18 0.30 0.46 0.63 0.77 0.87 0.92 0.94 0.93 0.92 0.91 0.91 0.90 0.89 0.87 0.85 0.82 0.76 0.71 0.66 0.60 0.55 0.50 0.47 0.45 0.43 0.42 0.41 0.40 0.39 0.38 0.38 0.38 0.39", "LAK, whole hole": "0.00 0.00 0.00 0.00 0.01 0.02 0.07 0.15 0.30 0.49 0.70 0.85 0.91 0.92 0.88 0.82 0.78 0.74 0.71 0.70 0.68 0.66 0.63 0.60 0.56 0.51 0.48 0.45 0.42 0.39 0.37 0.36 0.35 0.34 0.34 0.33 0.33 0.33 0.33 0.33 0.34"}, "peaks_in_eV_(and_Mb)": {"r²SCAN, whole hole": "534.3 (0.94)", "r²SCAN, half a hole": "535.2 (0.94)", "LAK, whole hole": "534.3 (0.92)"}, "edge_eV": {"r²SCAN, whole hole": 531.92, "r²SCAN, half a hole": 531.82, "LAK, whole hole": 531.85}, "mean_energy_eV": {"r²SCAN, whole hole": 538.5, "r²SCAN, half a hole": 538.77, "LAK, whole hole": 538.46}}}